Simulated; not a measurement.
{"conductor": "MoSi2 (C11b)", "space_group": "I4/mmm (139)", "shape": "a free-standing (110) film", "atoms_in_the_bare_cut's_repeat": "Mo2Si4", "nominal_thickness_nm_at_r²SCAN's_lattice": 0.45, "series": ["The (110) films of MoSi2 (C11b)"], "about": "The ballistic conductance counts the channels that are open along the current, with the atoms at rest. It's the most that this perfect periodic structure could pass, with ideal contacts, and isn't a resistivity: a real line conducts far less once it's longer than a mean free path, and roughness can scatter its surface's states most.", "method": "Plane-wave PAW DFT in VASP, in r²SCAN, PBEsol, RPBE and PBEsol+SOC, at 450 eV, with the datasets Si and Mo_pv, about 15 Å of vacuum and no dipole correction. The structure is r²SCAN's, and in PBEsol and RPBE it's scaled evenly to that method's own bulk volume, without being relaxed again. PBEsol+SOC adds spin–orbit coupling to PBEsol's converged potential, without further self-consistency. The self-consistent run, which gives the work function, has a Gaussian smearing of 0.06 eV, and k-points that span 60 Å or more. In its fixed potential we took the bands and their slopes at 550 k-points in r²SCAN, on a mesh that is 2 times as fine near the Fermi level. Our own script then continued each level linearly across its cell of that mesh, found the chemical potential at 300 K, and averaged the number of open channels over the electrons' energies. The bulk's values are calculated likewise, along the same direction. The nominal thickness is that of a layer that holds the conductor's atoms at the bulk's mean volume for an atom. The excess energy is at 0 K, over as much of the bulk crystal as its atoms make. 1 fΩ m² is 10⁻¹⁵ Ω m², and one quantum is 77.5 µS.", "structure_found_by": "It's a flat cut through the crystal. It keeps r²SCAN's bulk lattice along its plane, in the shortest repeat. PBEsol relaxed all its atoms, both as cut and from a shaken start with no symmetry. The shaken one ended no lower, to within 4 meV, so r²SCAN then relaxed the other. Longer repeats and other packings weren't searched, so it needn't be the lowest form, and a real film might reconstruct or break up. r²SCAN's relaxation has 0.1 eV of smearing, and k-points that span 40 Å or more. With those it also tried a start with parallel moments and one with mixed signs. No moment of 0.1 μB stayed that lowers the cell by 3 meV, so the final runs start with no spin.", "tests": "Our sums gave free electrons' exact conductance within 1% in one, two and three dimensions, but they can miscount at a node or a small gap, usually upwards, unless the mesh there is very fine. Several metals' bulk conductances are within about 1% of those that a second code, our DFT code, gave by another method, and CoSi's and CuAl2's within 3%. A finer mesh moved most tested bulks' by at most about 1%. In seven films, of Cu, Ru, Mo, NiAl, MoP, CoSi and NbAs, a cutoff of 600 eV, 5 Å more vacuum, denser k-points or a finer mesh for the bands moved r²SCAN's conductance by at most 1.1%, its excess energy by 0.4% and its work function by 0.03 eV (0.7%). ", "lab_check": "The conductance hasn't been checked against measurements. The work functions missed our check, on 24 clean faces of ten elements, in films of 1.5 nm or more, against Derry, Kern and Worth's recommended values (as arXiv:1902.07811 quotes them). On average r²SCAN's were 0.28 eV (5.9%) off, PBEsol's 0.20 eV (4.2%) and RPBE's 0.41 eV (8.7%), mostly too low, where our mark was 5%. Their changes between faces were 38 to 43% off, against a mark of 35%, though about 89% had the right sign.", "results": {"r²SCAN": {"ballistic_conductance_along": {"[1-1-1]": {"in_quanta_of_2e2_over_h_per_nm_of_width": 4.02, "per_area_of_the_cross_section_per_fOhm_m2": 0.688, "the_bulk's_per_fOhm_m2": 0.135, "over_the_bulk's": 5.09, "quanta_with_the_chemical_potential_shifted_by_eV": {"-0.2": 5.93, "-0.1": 5.01, "+0.1": 3.53, "+0.2": 3.75}, "conductivity_over_the_bulk's_if_all_states_had_one_lifetime": 3.22}, "[1-10]": {"in_quanta_of_2e2_over_h_per_nm_of_width": 3.99, "per_area_of_the_cross_section_per_fOhm_m2": 0.683, "the_bulk's_per_fOhm_m2": 0.113, "over_the_bulk's": 6.07, "quanta_with_the_chemical_potential_shifted_by_eV": {"-0.2": 4.55, "-0.1": 4.31, "+0.1": 3.75, "+0.2": 3.48}, "conductivity_over_the_bulk's_if_all_states_had_one_lifetime": 5.0}}, "density_of_states_at_the_chemical_potential_per_eV_and_atom_of_the_conductor": 0.555, "the_bulk's_density_of_states": 0.0679, "work_function_eV": 4.13, "excess_energy_eV_per_atom": 0.824, "excess_energy_per_nominal_surface_J_m2": 2.24}, "PBEsol": {"lengths_scaled_by": 0.9975, "ballistic_conductance_along": {"[1-1-1]": {"in_quanta_of_2e2_over_h_per_nm_of_width": 4.46, "per_area_of_the_cross_section_per_fOhm_m2": 0.765, "the_bulk's_per_fOhm_m2": 0.156, "over_the_bulk's": 4.92, "quanta_with_the_chemical_potential_shifted_by_eV": {"-0.2": 6.32, "-0.1": 5.4, "+0.1": 3.94, "+0.2": 4.33}, "conductivity_over_the_bulk's_if_all_states_had_one_lifetime": 3.05}, "[1-10]": {"in_quanta_of_2e2_over_h_per_nm_of_width": 4.23, "per_area_of_the_cross_section_per_fOhm_m2": 0.725, "the_bulk's_per_fOhm_m2": 0.122, "over_the_bulk's": 5.96, "quanta_with_the_chemical_potential_shifted_by_eV": {"-0.2": 4.7, "-0.1": 4.58, "+0.1": 3.92, "+0.2": 4.04}, "conductivity_over_the_bulk's_if_all_states_had_one_lifetime": 4.48}}, "density_of_states_at_the_chemical_potential_per_eV_and_atom_of_the_conductor": 0.655, "the_bulk's_density_of_states": 0.0801, "work_function_eV": 4.21, "excess_energy_eV_per_atom": 0.879, "excess_energy_per_nominal_surface_J_m2": 2.4}, "RPBE": {"lengths_scaled_by": 1.0085, "ballistic_conductance_along": {"[1-1-1]": {"in_quanta_of_2e2_over_h_per_nm_of_width": 4.38, "per_area_of_the_cross_section_per_fOhm_m2": 0.742, "the_bulk's_per_fOhm_m2": 0.145, "over_the_bulk's": 5.11, "quanta_with_the_chemical_potential_shifted_by_eV": {"-0.2": 6.38, "-0.1": 5.39, "+0.1": 3.84, "+0.2": 4.04}, "conductivity_over_the_bulk's_if_all_states_had_one_lifetime": 3.24}, "[1-10]": {"in_quanta_of_2e2_over_h_per_nm_of_width": 4.49, "per_area_of_the_cross_section_per_fOhm_m2": 0.762, "the_bulk's_per_fOhm_m2": 0.116, "over_the_bulk's": 6.58, "quanta_with_the_chemical_potential_shifted_by_eV": {"-0.2": 4.66, "-0.1": 4.82, "+0.1": 3.94, "+0.2": 3.8}, "conductivity_over_the_bulk's_if_all_states_had_one_lifetime": 5.25}}, "density_of_states_at_the_chemical_potential_per_eV_and_atom_of_the_conductor": 0.664, "the_bulk's_density_of_states": 0.0802, "work_function_eV": 4.04, "excess_energy_eV_per_atom": 0.736, "excess_energy_per_nominal_surface_J_m2": 1.96}, "PBEsol+SOC": {"lengths_scaled_by": 0.9975, "ballistic_conductance_along": {"[1-1-1]": {"in_quanta_of_2e2_over_h_per_nm_of_width": 4.36, "per_area_of_the_cross_section_per_fOhm_m2": 0.748, "the_bulk's_per_fOhm_m2": 0.155, "over_the_bulk's": 4.82, "quanta_with_the_chemical_potential_shifted_by_eV": {"-0.2": 6.26, "-0.1": 5.31, "+0.1": 3.75, "+0.2": 4.07}, "conductivity_over_the_bulk's_if_all_states_had_one_lifetime": 2.87}, "[1-10]": {"in_quanta_of_2e2_over_h_per_nm_of_width": 3.93, "per_area_of_the_cross_section_per_fOhm_m2": 0.674, "the_bulk's_per_fOhm_m2": 0.121, "over_the_bulk's": 5.57, "quanta_with_the_chemical_potential_shifted_by_eV": {"-0.2": 4.47, "-0.1": 4.37, "+0.1": 3.61, "+0.2": 3.61}, "conductivity_over_the_bulk's_if_all_states_had_one_lifetime": 4.1}}, "density_of_states_at_the_chemical_potential_per_eV_and_atom_of_the_conductor": 0.655, "the_bulk's_density_of_states": 0.08}}, "agreement_on_the_conductance_per_area": {"[1-1-1]": {"range_across_methods_as_percent_of_their_mean": 10, "it_is": "above the bulk's in every method"}, "[1-10]": {"range_across_methods_as_percent_of_their_mean": 12, "it_is": "above the bulk's in every method"}}, "inside_the_film": {"about": "In r²SCAN. The shares of the conductance along [1-1-1] weigh each state by its projections on the atoms' spheres, which favour d orbitals.", "layers": 2, "spacings_of_the_top_layers_in_the_bulk_and_here_A": [[2.265, 2.17]], "percent_of_the_conductance_by_layer_from_the_top": [["MoSi2", 50.0], ["MoSi2", 50.0]]}, "structure_in_r²SCAN": {"repeat_A": [[4.5187, 0.0, 0.0], [2.2478, 3.9199, 0.0]], "currents'_directions": {"[1-1-1]": [1.0, 0.0, 0.0], "[1-10]": [0.501, -0.865, 0.0]}, "atoms_A": [["Si", 1.094, 0.634, 7.556], ["Si", 5.673, 3.286, 7.556], ["Mo", 3.383, 1.96, 7.584], ["Si", 4.477, 2.594, 9.744], ["Si", 2.289, 1.326, 9.744], ["Mo", 0.0, 0.0, 9.716]]}, "run_times": ["r²SCAN relaxation of a bulk crystal, in VASP, 2 runs (3 atoms): 66 to 120 s each on 16 vCPUs (AMD EPYC).", "r²SCAN bands of a bulk crystal, in VASP (3 atoms): 1,870 s on 32 vCPUs (AMD EPYC).", "PBEsol relaxation of a bulk crystal, in VASP, 2 runs (3 atoms): 22 to 82 s each on 16 vCPUs (AMD EPYC).", "PBEsol bands of a bulk crystal, in VASP (3 atoms): 636 s on 32 vCPUs (AMD EPYC).", "RPBE relaxation of a bulk crystal, in VASP, 2 runs (3 atoms): 21 to 88 s each on 16 vCPUs (AMD EPYC).", "RPBE bands of a bulk crystal, in VASP (3 atoms): 575 s on 32 vCPUs (AMD EPYC).", "PBEsol bands with spin–orbit coupling of a bulk crystal, in VASP (3 atoms): 6,465 s on 32 vCPUs (AMD EPYC).", "PBEsol relaxation of a film, in VASP, 2 runs (6 atoms): 63 to 148 s each on 16 vCPUs (AMD EPYC).", "r²SCAN relaxation of a film, in VASP (6 atoms): 67 s on 16 vCPUs (AMD EPYC).", "r²SCAN single point of a film, in VASP, 2 runs (6 atoms): 225 to 228 s each on 16 vCPUs (AMD EPYC).", "r²SCAN bands of a film, in VASP (6 atoms): 1,669 s on 16 vCPUs (AMD EPYC).", "r²SCAN single point of a bulk crystal, in VASP (3 atoms): 159 s on 16 vCPUs (Intel Xeon).", "PBEsol bands of a film, in VASP (6 atoms): 749 s on 16 vCPUs (AMD EPYC).", "PBEsol single point of a bulk crystal, in VASP (3 atoms): 127 s on 16 vCPUs (AMD EPYC).", "RPBE bands of a film, in VASP (6 atoms): 585 s on 16 vCPUs (Intel Xeon).", "RPBE single point of a bulk crystal, in VASP (3 atoms): 90 s on 16 vCPUs (Intel Xeon).", "PBEsol bands with spin–orbit coupling of a film, in VASP (6 atoms): 2,915 s on 16 vCPUs (AMD EPYC)."]}